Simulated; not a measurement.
{"formula": "YTiSb", "space_group": "I4/mmm", "property": "magnetocrystalline anisotropy and orbital moments", "method": {"name": "r²SCAN with spin–orbit coupling, in the projected form, by second variation, summed by tetrahedra, without the spins' canting", "program": "dft", "known_error": "On 20 ferromagnetic metals in our tests, given their measured structures and orders, it had the measured easy direction for 16 and the anisotropy constant within a factor of two for 10, but another order can reverse its sign. r²SCAN has no unique form for spins that can tilt. On 60 random magnets with small cells, in the DFT code but with smearing, older PAW data and coarser k-meshes, the spin–orbit part in its multicollinear form, which we trust less, differed from the projected form's by a median of 21%, and had the other sign for 6."}, "notes": ["In the calculated order, spins are opposed in half of the Ti–Ti pairs at 3.01 Å and in all at 4.25 Å. The real crystal's pattern can be another.", "The anisotropy is for 0 K, and includes the dipolar energy. We haven't tested the orbital moments against measurements.", "The remaining notes are on the crystal's structure and ground state.", "r²SCAN can give a metal moments that are too large, or that the real one lacks, and can choose the wrong order."], "structure": {"cell": {"a": 4.255, "c": 15.815}, "sites": [["Y", "4e", 0, 0, 0.1713], ["Ti", "4c", 0, 0.5, 0], ["Sb", "4e", 0, 0, 0.3721]], "relaxed_in": "r²SCAN", "starting_structure": "a calculated one from the Alexandria database"}, "values": {"anisotropy_constant_MJ_per_m3": 0.013, "anisotropy_energy_meV_per_magnetic_atom": 0.0056, "easy_axis": "[110]", "hard_axis": "c", "direction_is_clear_of_the_k_point_error": true, "orbital_moments_μB": {"spins along [110]": {"Ti": -0.03}, "spins along [1 −1 0]": {"Ti": -0.022}}}, "ground_state": {"method": "r²SCAN", "program": "dft", "energy_above_hull_meV_per_atom": 54, "magnetic_order": "antiferromagnetic"}, "notes_on_the_results": {"notes": ["Spin–orbit coupling is added to the collinear state by second variation. In r²SCAN the spin moments within atomic spheres are Ti ±1.32 μB.", "The easiest direction is [110]. Spins along [1 −1 0] cost 0.0056 meV per magnetic atom more, and along c, the hardest, 0.0217. The barrier between the first two is K = 0.0126 MJ/m³, to within about 0.0020 from the k-points and how they are summed. The order has less symmetry than the crystal, and this is for the domain whose spins are reversed by the shortest step along [1 −1 1] and kept by that along [111].", "In meV per magnetic atom, the energy along [1 −1 0] less that along [110] is made of +0.0387 from spin–orbit coupling in second variation with smearing, −0.0017 from removing the smearing and −0.0313 from the dipolar fields between the atoms (without a sample's shape). Half the change in each element's spin–orbit energy is Y −0.0001, Ti +0.0223, Sb +0.0159. That splits what two elements cause together equally between them, and would add up to the first part if second order were exact.", "Orbital moments are means over a site's atoms, projected on orthogonalised (Löwdin) atomic orbitals, in second variation, and positive where parallel to the atom's spin.", "The dipolar part is summed over the spin density of the run without spin–orbit coupling. It leaves out each atom's field on itself, taking an atom to be all the points that lie nearest to it. With touching spheres as the atoms, it would be −0.0332 meV per magnetic atom, in place of −0.0313.", "In its projected form, r²SCAN sees the spin density only along the direction that is being tested, so a tilt of the spins away from that direction has no exchange field. Symmetry lets the spins cant when they lie along some of these directions. The projected form leaves out the energy of that canting, which can exceed the whole anisotropy, and reverse its sign.", "The finest k-mesh has 1,152 points. The directions' energies are summed on it by tetrahedra, which have no smearing but converge more slowly with the k-mesh. The density, the spin and orbital moments and the elements' shares have a Gaussian smearing of 0.1 eV. The PAW data and the cutoff, of 396 eV, are the defaults of the DFT code."]}, "run_times": {"this_property": ["r²SCAN single point (12 atoms, 144 k-points, spin-polarised): 12 s on 8 vCPUs (Intel Xeon).", "NumPy and SciPy, dipolar sum over the spin density: 3 s on 8 vCPUs (Intel Xeon).", "r²SCAN single point with force-theorem magnetic anisotropy, continued from the converged state (12 atoms, 144 k-points, 1,152-point k-mesh for the non-self-consistent bands, spin-polarised): 1.9 min on 8 vCPUs (Intel Xeon).", "Together these used 17 vCPU-minutes."]}}